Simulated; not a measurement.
{"formula": "Mg3MoN3", "space_group": "Cmcm", "property": "electric field gradients and quadrupole couplings", "method": {"name": "r²SCAN", "program": "dft", "known_error": "In our tests on 74 crystals, none a known magnet or with a U, 83 quadrupole couplings lay typically 10% from the measured ones, but small ones can be far off, and in four salts with nearly degenerate d orbitals Fe's Mössbauer splittings were mostly 1.6 to 3 times too large."}, "notes": ["The gradients are for atoms at rest. Vzz is the tensor's principal value of largest size. A coupling is the size of eQVzz/h, for the isotope's tabulated quadrupole moment Q (Stone, IAEA, INDC(NDS)-0833, 2021). A site's number counts its element's sites in the structure's order.", "The gradients are those of the magnetic state, whose order, uneven filling of the orbitals or slight distortion can give a site a gradient or an asymmetry that the structure's symmetry forbids. Where it makes a site's atoms differ, the largest is given. An NQR line leaves out the hyperfine field of that order, which would split it.", "The remaining notes are on the crystal's structure and ground state.", "r²SCAN can choose the wrong magnetic order, or give one to a crystal that really has none."], "caution": "Some of these results are doubtful; see the notes after them.", "structure": {"cell": {"a": 8.281, "b": 9.067, "c": 4.449}, "sites": [["Mg", "4c", 0, 0.1077, 0.25], ["Mg", "8g", 0.24, 0.3799, 0.25], ["Mo", "4c", 0, 0.6603, 0.25], ["N", "4c", 0, 0.8719, 0.25], ["N", "8g", 0.2275, 0.6198, 0.25]], "relaxed_in": "r²SCAN", "starting_structure": "a guess, made by putting other elements into a known structure and scaling its cell"}, "values": {"sites": {"Mg1": {"Vzz_1e21_V_per_m2": 0.65, "asymmetry": 0.63, "isotope": "25Mg", "quadrupole_coupling_size_MHz": 3.1, "highest_NQR_line_MHz": 0.874}, "Mg2": {"Vzz_1e21_V_per_m2": 0.41, "asymmetry": 0.7, "isotope": "25Mg", "quadrupole_coupling_size_MHz": 1.97, "highest_NQR_line_MHz": 0.546}, "Mo": {"Vzz_1e21_V_per_m2": -28.0, "asymmetry": 0.43, "isotope": "95Mo", "quadrupole_coupling_size_MHz": 14.9, "highest_NQR_line_MHz": 4.32}, "N1": {"Vzz_1e21_V_per_m2": 1.5, "asymmetry": 0.81, "Vzz_axis": "along c", "isotope": "14N", "quadrupole_coupling_size_MHz": 0.743, "highest_NQR_line_MHz": 0.708}, "N2": {"Vzz_1e21_V_per_m2": -3.77, "asymmetry": 0.73, "Vzz_axis": "at 24° to its shortest bond (to Mo)", "isotope": "14N", "quadrupole_coupling_size_MHz": 1.86, "highest_NQR_line_MHz": 1.74}}}, "ground_state": {"method": "r²SCAN", "program": "dft", "energy_above_hull_meV_per_atom": 217, "magnetic_order": "antiferromagnetic"}, "notes_on_the_results": {"notes": ["By Löwdin's projections, N1's p orbital along the axis of Vzz holds 1.56 electrons, and the two across it 1.57 each on average; N2's p orbital along the axis of Vzz holds 1.63 electrons, and the two across it 1.51 each on average. These counts move charge from anions to cations, so they compare only between sites with like neighbours, and to about 0.03 electron. In our tests an imbalance of under 0.2 electron followed the gradient poorly.", "Where the asymmetry is near 1, Vzz's sign and axis say little.", "The remaining notes are on the crystal's structure and ground state.", "Calculated moments can open a gap as narrow as this crystal's in one that is really a metal, as r²SCAN's do in TaSe₂, though a real gap may also be wider."]}, "run_times": {"this_property": ["r²SCAN single point with electric field gradients (14 atoms, 216 k-points, spin-polarised): 25 s on 16 vCPUs (AMD EPYC).", "r²SCAN single point (14 atoms, 216 k-points, spin-polarised): 26 s on 16 vCPUs (AMD EPYC).", "Together these used 14 vCPU-minutes."]}}